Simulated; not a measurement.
{"formula": "SrMnTi(PO4)3", "space_group": "Cc", "property": "magnetic ground state among collinear orders", "method": {"name": "r²SCAN+U (U = 1.7 eV on Mn and 1.4 eV on Ti)", "program": "dft", "known_error": "On oxides and halides with a U in our tests, it told rightly whether a magnet has a net moment or is an antiferromagnet in 158 of 184, missed measured ordered moments by 0.3 μB on average, and gave an order to 10 of 11 that really have none. Its competing phases and elements may have used any of our builds. Put on one zero, their energies agreed within 0.13 meV per atom in nine of ten, but about one magnetic run in fifty ended in another state."}, "notes": ["The moments are spins alone, and a site's is that within a sphere whose radius is about 0.4 of its atom's shortest bond.", "A label such as O2 counts that element's sites, in the structure's order.", "In our tests on oxides, the gap in r²SCAN with a U missed measured ones by 0.5 eV on average, and was about as often too wide as too narrow.", "With a U, an order of the d orbitals can distort a crystal far more than it really does."], "caution": "Some of these results are doubtful; see the notes after them.", "values": {"magnetic_order": "ferromagnetic", "kind_of_order_is_decided_in_this_method": true, "net_moment_μB_per_formula_unit": 4.0, "magnetisation_T": 0.2, "site_moments_μB": {"Mn": 3.3, "O2": 0.03}, "list_of_orders": [{"order": "parallel spins", "energy_meV_per_magnetic_atom": 0}, {"order": "spins opposed in half of the Mn–Mn pairs at 6.11 Å, none at 6.18 Å and none at 6.26 Å", "energy_meV_per_magnetic_atom": 1.8}, {"order": "spins opposed in all of the Mn–Mn pairs at 6.11 Å, none at 6.18 Å and none at 6.26 Å", "energy_meV_per_magnetic_atom": 3.5}, {"order": "spins opposed in half of the Mn–Mn pairs at 6.11 Å, none at 6.18 Å and all at 6.26 Å", "energy_meV_per_magnetic_atom": 7.3}]}, "structure": {"cell": {"a": 14.867, "b": 8.398, "c": 9.18, "beta": 124.82}, "sites": [["Sr", "4a", 0, 0.2334, 0], ["Mn", "4a", 0.1446, 0.2468, 0.4444], ["Ti", "4a", 0.3552, 0.252, 0.0457], ["P", "4a", 0.1045, 0.1011, 0.7425], ["P", "4a", 0.2488, 0.4642, 0.2337], ["P", "4a", 0.3941, 0.1044, 0.7477], ["O", "4a", 0.0102, 0.1908, 0.7318], ["O", "4a", 0.0926, 0.1016, 0.5683], ["O", "4a", 0.099, 0.0743, 0.2819], ["O", "4a", 0.1685, 0.4302, 0.576], ["O", "4a", 0.18, 0.3467, 0.2548], ["O", "4a", 0.2099, 0.1791, 0.8981], ["O", "4a", 0.2953, 0.1836, 0.5873], ["O", "4a", 0.3267, 0.4392, 0.9067], ["O", "4a", 0.3279, 0.376, 0.2028], ["O", "4a", 0.391, 0.0781, 0.2242], ["O", "4a", 0.4012, 0.1311, 0.921], ["O", "4a", 0.4947, 0.172, 0.7621]], "relaxed_in": "r²SCAN+U (U = 1.7 eV on Mn and 1.4 eV on Ti)", "starting_structure": "a guess, made by putting other elements into a known structure and scaling its cell"}, "ground_state": {"method": "r²SCAN+U", "program": "dft", "energy_above_hull_meV_per_atom": 21}, "notes_on_the_results": {"notes": ["By their coarse meshes of k-points, the list's energies can be several meV off.", "The crystal's relaxation began in space group R3c with 36 atoms in the primitive cell, and didn't keep that symmetry.", "This is the lowest state found from ten collinear starts. The list's distances and energies, per Mn, are from rougher runs with fewer k-points, on the structure relaxed from parallel spins. With the full k-points, and relaxed only where that promised a gain, the best other state of short period (spins opposed in all of the pairs at 6.11 Å, none at 6.18 Å and none at 6.26 Å) lies 3.5 meV per Mn higher. An order that turns over less often, as with two layers up and two down, or unevenly, as with one spin in four, lies closer to parallel spins, at +1.8 meV per Mn with the full k-points, but isn't counted as the best other state. The gap depends on the magnetic order: on the k-points of the final runs in r²SCAN+U, an order with opposed spins at +3.5 meV per Mn has a gap about 0.4 eV wider than the given order's. The list leaves out further states, from +7.5 up.", "The electrons with a U may settle in several states, and this is the lowest that a search found in this cell. The orbitals with a U have less symmetry than the starting structure, and the atoms were free to follow."]}}